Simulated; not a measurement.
{"series": "A molecule breaks one of a surface atom's bonds (the etchant: H₂O; the proton's relay: none; the surface: β-Si₃N₄(0001) with 6.0 NH₂ and 6.0 NH per nm²; the site: 1; the atom's end groups: (NH₂); the atom's bonds to the solid: 3; the kind of bond: one to the solid)", "what_changes": "the bond", "about": "These values are gathered from the members' own records, and the series may have further members that aren't given here. A pair of members is compared in the methods that have both. The methods disagree on it if two put it in opposite orders, each by more than any stated margin, and it's otherwise too close to tell if one is within that margin. Signs are counted likewise. A percentage is null where the mean size is within the margin. Agreement between methods doesn't show that they're right.", "quantities": [{"quantity": "the barrier from the lowest earlier minimum on the surface to the saddle, in eV", "methods_and_checks": ["Plane-wave PAW DFT on slabs in the DFT code, with no zero-point terms. A learned potential proposed the structures, r²SCAN+rVV10 converged them, and any other method is a single point on those. Where 17 saddles from the same search were set against experiments, mostly for small molecules on silicon and metals, r²SCAN+rVV10's energy from the gas was off by 0.38 eV on average (70% of their mean size), and too low in 16. Against seven measured activation energies of eliminations from silanes, halodisilanes and germanes in the gas, r²SCAN+rVV10 with zero-point terms was off by 0.18 eV on average (8%), and missed our mark on the changes between like reactions (0.28 eV off, or about 100% of their mean size). On those molecules ωB97M-V (7%) and CCSD(T) (5%) met our marks. The highest step of one atom's removal didn't predict the measured activation energies of eight whole etches of Si and SiO₂, and missed our mark. Three of those, all by halogens or their atoms, had a stage for which no path to a stable product was found, and the other five were off by 0.8 eV on average (about 80%). RPBE has no dispersion term, so can put a state that dispersion binds, as it does a large adsorbed molecule, far too high. The methods' agreement is therefore also counted without it. A value “on a cluster” is a hybrid's on the slab, corrected to the named method on a cluster that is cut from it, and so isn't independent of that hybrid's."], "members": [{"member": "to *N (a back bond)", "note": "Its own record lists a doubt. Its saddle is very loose, or another motion's.", "r²SCAN+rVV10": 2.29, "CCSD(T) on a cluster": 2.46, "HSE06-D3(BJ)": 2.35, "rev-vdW-DF2": 2.16, "RPBE": 2.34, "ωB97M-V": 2.41}, {"member": "to *NH (a back bond)", "note": "Its own record lists a doubt. The bond may stay as a dative one, so this is an addition across it.", "r²SCAN+rVV10": 2.02, "CCSD(T) on a cluster": 2.19, "HSE06-D3(BJ)": 2.07, "rev-vdW-DF2": 1.96, "RPBE": 2.29, "ωB97M-V": 2.13}], "agreement": {"margin": 0.03, "all methods but CCSD(T) on a cluster and RPBE": {"on_each_member's_sign": {"agree": 2, "disagree": 0}, "on_each_pair's_order": {"agree": 1, "disagree": 0}}, "all methods": {"on_each_member's_sign": {"agree": 2, "disagree": 0}, "on_each_pair's_order": {"agree": 1, "disagree": 0}}, "HSE06-D3(BJ) against r²SCAN+rVV10": {"on_each_member's_sign": {"agree": 2, "disagree": 0}, "on_each_pair's_order": {"agree": 1, "disagree": 0}, "mean_difference": 0.055, "mean_absolute_difference_as_percent_of_the_mean_size": 2.6, "mean_absolute_difference_in_changes_between_members_as_percent_of_their_mean_size": 3.7}, "rev-vdW-DF2 against r²SCAN+rVV10": {"on_each_member's_sign": {"agree": 2, "disagree": 0}, "on_each_pair's_order": {"agree": 1, "disagree": 0}, "mean_difference": -0.095, "mean_absolute_difference_as_percent_of_the_mean_size": 4.4, "mean_absolute_difference_in_changes_between_members_as_percent_of_their_mean_size": 25.9}, "ωB97M-V against r²SCAN+rVV10": {"on_each_member's_sign": {"agree": 2, "disagree": 0}, "on_each_pair's_order": {"agree": 1, "disagree": 0}, "mean_difference": 0.115, "mean_absolute_difference_as_percent_of_the_mean_size": 5.3, "mean_absolute_difference_in_changes_between_members_as_percent_of_their_mean_size": 3.7}, "CCSD(T) on a cluster against r²SCAN+rVV10": {"on_each_member's_sign": {"agree": 2, "disagree": 0}, "on_each_pair's_order": {"agree": 1, "disagree": 0}, "mean_difference": 0.17, "mean_absolute_difference_as_percent_of_the_mean_size": 7.9, "mean_absolute_difference_in_changes_between_members_as_percent_of_their_mean_size": 0.0}, "RPBE against r²SCAN+rVV10": {"on_each_member's_sign": {"agree": 2, "disagree": 0}, "on_each_pair's_order": {"agree": 1, "disagree": 0}, "mean_difference": 0.16, "mean_absolute_difference_as_percent_of_the_mean_size": 7.4, "mean_absolute_difference_in_changes_between_members_as_percent_of_their_mean_size": 81.5}}}, {"quantity": "the largest rise on the whole way from the reactants to the products, any desorption included, in eV", "methods_and_checks": ["Plane-wave PAW DFT on slabs in the DFT code, with no zero-point terms. A learned potential proposed the structures, r²SCAN+rVV10 converged them, and any other method is a single point on those. Where 17 saddles from the same search were set against experiments, mostly for small molecules on silicon and metals, r²SCAN+rVV10's energy from the gas was off by 0.38 eV on average (70% of their mean size), and too low in 16. Against seven measured activation energies of eliminations from silanes, halodisilanes and germanes in the gas, r²SCAN+rVV10 with zero-point terms was off by 0.18 eV on average (8%), and missed our mark on the changes between like reactions (0.28 eV off, or about 100% of their mean size). On those molecules ωB97M-V (7%) and CCSD(T) (5%) met our marks. The highest step of one atom's removal didn't predict the measured activation energies of eight whole etches of Si and SiO₂, and missed our mark. Three of those, all by halogens or their atoms, had a stage for which no path to a stable product was found, and the other five were off by 0.8 eV on average (about 80%). RPBE has no dispersion term, so can put a state that dispersion binds, as it does a large adsorbed molecule, far too high. The methods' agreement is therefore also counted without it. A value “on a cluster” is a hybrid's on the slab, corrected to the named method on a cluster that is cut from it, and so isn't independent of that hybrid's."], "members": [{"member": "to *N (a back bond)", "note": "Its own record lists a doubt. Its saddle is very loose, or another motion's.", "r²SCAN+rVV10": 2.29, "CCSD(T) on a cluster": 2.46, "HSE06-D3(BJ)": 2.35, "rev-vdW-DF2": 2.16, "RPBE": 2.34, "ωB97M-V": 2.41}, {"member": "to *NH (a back bond)", "note": "Its own record lists a doubt. The bond may stay as a dative one, so this is an addition across it.", "r²SCAN+rVV10": 2.02, "CCSD(T) on a cluster": 2.19, "HSE06-D3(BJ)": 2.07, "rev-vdW-DF2": 1.96, "RPBE": 2.29, "ωB97M-V": 2.13}], "agreement": {"margin": 0.03, "all methods but CCSD(T) on a cluster and RPBE": {"on_each_member's_sign": {"agree": 2, "disagree": 0}, "on_each_pair's_order": {"agree": 1, "disagree": 0}}, "all methods": {"on_each_member's_sign": {"agree": 2, "disagree": 0}, "on_each_pair's_order": {"agree": 1, "disagree": 0}}, "HSE06-D3(BJ) against r²SCAN+rVV10": {"on_each_member's_sign": {"agree": 2, "disagree": 0}, "on_each_pair's_order": {"agree": 1, "disagree": 0}, "mean_difference": 0.055, "mean_absolute_difference_as_percent_of_the_mean_size": 2.6, "mean_absolute_difference_in_changes_between_members_as_percent_of_their_mean_size": 3.7}, "rev-vdW-DF2 against r²SCAN+rVV10": {"on_each_member's_sign": {"agree": 2, "disagree": 0}, "on_each_pair's_order": {"agree": 1, "disagree": 0}, "mean_difference": -0.095, "mean_absolute_difference_as_percent_of_the_mean_size": 4.4, "mean_absolute_difference_in_changes_between_members_as_percent_of_their_mean_size": 25.9}, "ωB97M-V against r²SCAN+rVV10": {"on_each_member's_sign": {"agree": 2, "disagree": 0}, "on_each_pair's_order": {"agree": 1, "disagree": 0}, "mean_difference": 0.115, "mean_absolute_difference_as_percent_of_the_mean_size": 5.3, "mean_absolute_difference_in_changes_between_members_as_percent_of_their_mean_size": 3.7}, "CCSD(T) on a cluster against r²SCAN+rVV10": {"on_each_member's_sign": {"agree": 2, "disagree": 0}, "on_each_pair's_order": {"agree": 1, "disagree": 0}, "mean_difference": 0.17, "mean_absolute_difference_as_percent_of_the_mean_size": 7.9, "mean_absolute_difference_in_changes_between_members_as_percent_of_their_mean_size": 0.0}, "RPBE against r²SCAN+rVV10": {"on_each_member's_sign": {"agree": 2, "disagree": 0}, "on_each_pair's_order": {"agree": 1, "disagree": 0}, "mean_difference": 0.16, "mean_absolute_difference_as_percent_of_the_mean_size": 7.4, "mean_absolute_difference_in_changes_between_members_as_percent_of_their_mean_size": 81.5}}}, {"quantity": "the saddle's energy from the gas, in eV", "methods_and_checks": ["Plane-wave PAW DFT on slabs in the DFT code, with no zero-point terms. A learned potential proposed the structures, r²SCAN+rVV10 converged them, and any other method is a single point on those. Where 17 saddles from the same search were set against experiments, mostly for small molecules on silicon and metals, r²SCAN+rVV10's energy from the gas was off by 0.38 eV on average (70% of their mean size), and too low in 16. Against seven measured activation energies of eliminations from silanes, halodisilanes and germanes in the gas, r²SCAN+rVV10 with zero-point terms was off by 0.18 eV on average (8%), and missed our mark on the changes between like reactions (0.28 eV off, or about 100% of their mean size). On those molecules ωB97M-V (7%) and CCSD(T) (5%) met our marks. The highest step of one atom's removal didn't predict the measured activation energies of eight whole etches of Si and SiO₂, and missed our mark. Three of those, all by halogens or their atoms, had a stage for which no path to a stable product was found, and the other five were off by 0.8 eV on average (about 80%). RPBE has no dispersion term, so can put a state that dispersion binds, as it does a large adsorbed molecule, far too high. The methods' agreement is therefore also counted without it. A value “on a cluster” is a hybrid's on the slab, corrected to the named method on a cluster that is cut from it, and so isn't independent of that hybrid's."], "members": [{"member": "to *N (a back bond)", "note": "Its own record lists a doubt. Its saddle is very loose, or another motion's.", "r²SCAN+rVV10": 1.72, "CCSD(T) on a cluster": 1.96, "HSE06-D3(BJ)": 1.85, "rev-vdW-DF2": 1.69, "RPBE": 2.25, "ωB97M-V": 1.91}, {"member": "to *NH (a back bond)", "note": "Its own record lists a doubt. The bond may stay as a dative one, so this is an addition across it.", "r²SCAN+rVV10": 1.45, "CCSD(T) on a cluster": 1.69, "HSE06-D3(BJ)": 1.57, "rev-vdW-DF2": 1.49, "RPBE": 2.2, "ωB97M-V": 1.63}], "agreement": {"margin": 0.03, "all methods but CCSD(T) on a cluster and RPBE": {"on_each_member's_sign": {"agree": 2, "disagree": 0}, "on_each_pair's_order": {"agree": 1, "disagree": 0}}, "all methods": {"on_each_member's_sign": {"agree": 2, "disagree": 0}, "on_each_pair's_order": {"agree": 1, "disagree": 0}}, "HSE06-D3(BJ) against r²SCAN+rVV10": {"on_each_member's_sign": {"agree": 2, "disagree": 0}, "on_each_pair's_order": {"agree": 1, "disagree": 0}, "mean_difference": 0.125, "mean_absolute_difference_as_percent_of_the_mean_size": 7.9, "mean_absolute_difference_in_changes_between_members_as_percent_of_their_mean_size": 3.7}, "rev-vdW-DF2 against r²SCAN+rVV10": {"on_each_member's_sign": {"agree": 2, "disagree": 0}, "on_each_pair's_order": {"agree": 1, "disagree": 0}, "mean_difference": 0.005, "mean_absolute_difference_as_percent_of_the_mean_size": 2.2, "mean_absolute_difference_in_changes_between_members_as_percent_of_their_mean_size": 25.9}, "ωB97M-V against r²SCAN+rVV10": {"on_each_member's_sign": {"agree": 2, "disagree": 0}, "on_each_pair's_order": {"agree": 1, "disagree": 0}, "mean_difference": 0.185, "mean_absolute_difference_as_percent_of_the_mean_size": 11.7, "mean_absolute_difference_in_changes_between_members_as_percent_of_their_mean_size": 3.7}, "CCSD(T) on a cluster against r²SCAN+rVV10": {"on_each_member's_sign": {"agree": 2, "disagree": 0}, "on_each_pair's_order": {"agree": 1, "disagree": 0}, "mean_difference": 0.24, "mean_absolute_difference_as_percent_of_the_mean_size": 15.1, "mean_absolute_difference_in_changes_between_members_as_percent_of_their_mean_size": 0.0}, "RPBE against r²SCAN+rVV10": {"on_each_member's_sign": {"agree": 2, "disagree": 0}, "on_each_pair's_order": {"agree": 1, "disagree": 0}, "mean_difference": 0.64, "mean_absolute_difference_as_percent_of_the_mean_size": 40.4, "mean_absolute_difference_in_changes_between_members_as_percent_of_their_mean_size": 81.5}}}, {"quantity": "the adsorption energy, in eV", "methods_and_checks": ["Plane-wave PAW DFT on slabs in the DFT code, with no zero-point terms. A learned potential proposed the structures, r²SCAN+rVV10 converged them, and any other method is a single point on those. Where 17 saddles from the same search were set against experiments, mostly for small molecules on silicon and metals, r²SCAN+rVV10's energy from the gas was off by 0.38 eV on average (70% of their mean size), and too low in 16. Against seven measured activation energies of eliminations from silanes, halodisilanes and germanes in the gas, r²SCAN+rVV10 with zero-point terms was off by 0.18 eV on average (8%), and missed our mark on the changes between like reactions (0.28 eV off, or about 100% of their mean size). On those molecules ωB97M-V (7%) and CCSD(T) (5%) met our marks. The highest step of one atom's removal didn't predict the measured activation energies of eight whole etches of Si and SiO₂, and missed our mark. Three of those, all by halogens or their atoms, had a stage for which no path to a stable product was found, and the other five were off by 0.8 eV on average (about 80%). RPBE has no dispersion term, so can put a state that dispersion binds, as it does a large adsorbed molecule, far too high. The methods' agreement is therefore also counted without it. A value “on a cluster” is a hybrid's on the slab, corrected to the named method on a cluster that is cut from it, and so isn't independent of that hybrid's."], "members": [{"member": "to *N (a back bond)", "note": "Its own record lists a doubt.", "r²SCAN+rVV10": -0.57, "CCSD(T) on a cluster": -0.5, "HSE06-D3(BJ)": -0.5, "rev-vdW-DF2": -0.47, "RPBE": -0.08, "ωB97M-V": -0.5}, {"member": "to *NH (a back bond)", "note": "Its own record lists a doubt. The bond may stay as a dative one, so this is an addition across it.", "r²SCAN+rVV10": -0.57, "CCSD(T) on a cluster": -0.5, "HSE06-D3(BJ)": -0.5, "rev-vdW-DF2": -0.47, "RPBE": -0.09, "ωB97M-V": -0.5}], "agreement": {"margin": 0.03, "all methods but CCSD(T) on a cluster and RPBE": {"on_each_member's_sign": {"agree": 2, "disagree": 0}, "on_each_pair's_order": {"agree": 0, "disagree": 0, "too_close_to_tell": 1}}, "all methods": {"on_each_member's_sign": {"agree": 2, "disagree": 0}, "on_each_pair's_order": {"agree": 0, "disagree": 0, "too_close_to_tell": 1}}, "HSE06-D3(BJ) against r²SCAN+rVV10": {"on_each_member's_sign": {"agree": 2, "disagree": 0}, "on_each_pair's_order": {"agree": 0, "disagree": 0, "too_close_to_tell": 1}, "mean_difference": 0.07, "mean_absolute_difference_as_percent_of_the_mean_size": 12.3, "mean_absolute_difference_in_changes_between_members_as_percent_of_their_mean_size": null}, "rev-vdW-DF2 against r²SCAN+rVV10": {"on_each_member's_sign": {"agree": 2, "disagree": 0}, "on_each_pair's_order": {"agree": 0, "disagree": 0, "too_close_to_tell": 1}, "mean_difference": 0.1, "mean_absolute_difference_as_percent_of_the_mean_size": 17.5, "mean_absolute_difference_in_changes_between_members_as_percent_of_their_mean_size": null}, "ωB97M-V against r²SCAN+rVV10": {"on_each_member's_sign": {"agree": 2, "disagree": 0}, "on_each_pair's_order": {"agree": 0, "disagree": 0, "too_close_to_tell": 1}, "mean_difference": 0.07, "mean_absolute_difference_as_percent_of_the_mean_size": 12.3, "mean_absolute_difference_in_changes_between_members_as_percent_of_their_mean_size": null}, "CCSD(T) on a cluster against r²SCAN+rVV10": {"on_each_member's_sign": {"agree": 2, "disagree": 0}, "on_each_pair's_order": {"agree": 0, "disagree": 0, "too_close_to_tell": 1}, "mean_difference": 0.07, "mean_absolute_difference_as_percent_of_the_mean_size": 12.3, "mean_absolute_difference_in_changes_between_members_as_percent_of_their_mean_size": null}, "RPBE against r²SCAN+rVV10": {"on_each_member's_sign": {"agree": 2, "disagree": 0}, "on_each_pair's_order": {"agree": 0, "disagree": 0, "too_close_to_tell": 1}, "mean_difference": 0.485, "mean_absolute_difference_as_percent_of_the_mean_size": 85.1, "mean_absolute_difference_in_changes_between_members_as_percent_of_their_mean_size": null}}}, {"quantity": "the reaction energy, in eV", "methods_and_checks": ["Plane-wave PAW DFT on slabs in the DFT code, with no zero-point terms. A learned potential proposed the structures, r²SCAN+rVV10 converged them, and any other method is a single point on those. Where 17 saddles from the same search were set against experiments, mostly for small molecules on silicon and metals, r²SCAN+rVV10's energy from the gas was off by 0.38 eV on average (70% of their mean size), and too low in 16. Against seven measured activation energies of eliminations from silanes, halodisilanes and germanes in the gas, r²SCAN+rVV10 with zero-point terms was off by 0.18 eV on average (8%), and missed our mark on the changes between like reactions (0.28 eV off, or about 100% of their mean size). On those molecules ωB97M-V (7%) and CCSD(T) (5%) met our marks. The highest step of one atom's removal didn't predict the measured activation energies of eight whole etches of Si and SiO₂, and missed our mark. Three of those, all by halogens or their atoms, had a stage for which no path to a stable product was found, and the other five were off by 0.8 eV on average (about 80%). RPBE has no dispersion term, so can put a state that dispersion binds, as it does a large adsorbed molecule, far too high. The methods' agreement is therefore also counted without it. A value “on a cluster” is a hybrid's on the slab, corrected to the named method on a cluster that is cut from it, and so isn't independent of that hybrid's."], "members": [{"member": "to *N (a back bond)", "note": "Its own record lists a doubt. It's to the lowest product found, which is at another bond or site than the path. The path's own is +0.90 eV in r²SCAN+rVV10.", "r²SCAN+rVV10": -0.06, "CCSD(T) on a cluster": 0.09, "HSE06-D3(BJ)": 0.12, "rev-vdW-DF2": 0.04, "RPBE": 0.41, "ωB97M-V": 0.05}, {"member": "to *NH (a back bond)", "note": "Its own record lists a doubt. The bond may stay as a dative one, so this is an addition across it.", "r²SCAN+rVV10": 0.9, "CCSD(T) on a cluster": 1.07, "HSE06-D3(BJ)": 1.0, "rev-vdW-DF2": 0.96, "RPBE": 1.69, "ωB97M-V": 1.05}], "agreement": {"margin": 0.03, "all methods but CCSD(T) on a cluster and RPBE": {"on_each_member's_sign": {"agree": 1, "disagree": 1}, "on_each_pair's_order": {"agree": 1, "disagree": 0}}, "all methods": {"on_each_member's_sign": {"agree": 1, "disagree": 1}, "on_each_pair's_order": {"agree": 1, "disagree": 0}}, "HSE06-D3(BJ) against r²SCAN+rVV10": {"on_each_member's_sign": {"agree": 1, "disagree": 1}, "on_each_pair's_order": {"agree": 1, "disagree": 0}, "mean_difference": 0.14, "mean_absolute_difference_as_percent_of_the_mean_size": 29.2, "mean_absolute_difference_in_changes_between_members_as_percent_of_their_mean_size": 8.3}, "rev-vdW-DF2 against r²SCAN+rVV10": {"on_each_member's_sign": {"agree": 1, "disagree": 1}, "on_each_pair's_order": {"agree": 1, "disagree": 0}, "mean_difference": 0.08, "mean_absolute_difference_as_percent_of_the_mean_size": 16.7, "mean_absolute_difference_in_changes_between_members_as_percent_of_their_mean_size": 4.2}, "ωB97M-V against r²SCAN+rVV10": {"on_each_member's_sign": {"agree": 1, "disagree": 1}, "on_each_pair's_order": {"agree": 1, "disagree": 0}, "mean_difference": 0.13, "mean_absolute_difference_as_percent_of_the_mean_size": 27.1, "mean_absolute_difference_in_changes_between_members_as_percent_of_their_mean_size": 4.2}, "CCSD(T) on a cluster against r²SCAN+rVV10": {"on_each_member's_sign": {"agree": 1, "disagree": 1}, "on_each_pair's_order": {"agree": 1, "disagree": 0}, "mean_difference": 0.16, "mean_absolute_difference_as_percent_of_the_mean_size": 33.3, "mean_absolute_difference_in_changes_between_members_as_percent_of_their_mean_size": 2.1}, "RPBE against r²SCAN+rVV10": {"on_each_member's_sign": {"agree": 1, "disagree": 1}, "on_each_pair's_order": {"agree": 1, "disagree": 0}, "mean_difference": 0.63, "mean_absolute_difference_as_percent_of_the_mean_size": 131.2, "mean_absolute_difference_in_changes_between_members_as_percent_of_their_mean_size": 33.3}}}]}